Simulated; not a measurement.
{"formula": "C12H12AgNO3S", "space_group": "P2_1", "property": "electric field gradients and quadrupole couplings", "method": {"name": "r²SCAN+rVV10", "program": "dft", "known_error": "In our tests on 74 crystals, 83 quadrupole couplings of various elements lay typically 10% from the measured ones, and within 25% four times in five, though small ones can be far off."}, "notes": ["The gradients are for atoms at rest. Vzz is the tensor's principal value of largest size. A coupling is the size of eQVzz/h, for the isotope's tabulated quadrupole moment Q (Stone, IAEA, INDC(NDS)-0833, 2021). A site's number counts its element's sites in the structure's order.", "Our tests had no ²H, and no ¹⁴N in a molecule. Where water or a CH₃, NH₃ or NH₄ group turns, a measured coupling is an average, and can be far smaller.", "The remaining notes are on the crystal's structure and ground state.", "r²SCAN+rVV10 puts Cu's and Ag's filled d levels too high, so such a compound's gap is typically 0.6 to 1.1 eV too narrow, and can close."], "caution": "Some of these results are doubtful; see the notes after them.", "values": {"sites": {"Ag": {"Vzz_1e21_V_per_m2": -14.7, "asymmetry": 0.24}, "C1": {"Vzz_1e21_V_per_m2": 3.06, "asymmetry": 0.14}, "C2": {"Vzz_1e21_V_per_m2": -2.07, "asymmetry": 0.41}, "C3": {"Vzz_1e21_V_per_m2": 2.88, "asymmetry": 0.03}, "C4": {"Vzz_1e21_V_per_m2": 3.13, "asymmetry": 0.19}, "C5": {"Vzz_1e21_V_per_m2": 3.21, "asymmetry": 0.28}, "C6": {"Vzz_1e21_V_per_m2": 2.64, "asymmetry": 0.22}, "C7": {"Vzz_1e21_V_per_m2": 3.28, "asymmetry": 0.87}, "C8": {"Vzz_1e21_V_per_m2": 0.66, "asymmetry": 0.71}, "C9": {"Vzz_1e21_V_per_m2": 3.24, "asymmetry": 0.03}, "C10": {"Vzz_1e21_V_per_m2": 3.02, "asymmetry": 0.81}, "C11": {"Vzz_1e21_V_per_m2": 4.0, "asymmetry": 0.04}, "C12": {"Vzz_1e21_V_per_m2": 3.36, "asymmetry": 0.09}, "O1": {"Vzz_1e21_V_per_m2": 12.4, "asymmetry": 0.07, "isotope": "17O", "quadrupole_coupling_size_MHz": 7.68, "highest_NQR_line_MHz": 2.3}, "O2": {"Vzz_1e21_V_per_m2": 13.0, "asymmetry": 0.28, "isotope": "17O", "quadrupole_coupling_size_MHz": 8.07, "highest_NQR_line_MHz": 2.38}, "O3": {"Vzz_1e21_V_per_m2": 12.0, "asymmetry": 0.12, "isotope": "17O", "quadrupole_coupling_size_MHz": 7.4, "highest_NQR_line_MHz": 2.21}, "N": {"Vzz_1e21_V_per_m2": -6.66, "asymmetry": 0.24, "Vzz_axis": "at 59° to its shortest bond (to C)", "isotope": "14N", "quadrupole_coupling_size_MHz": 3.29, "highest_NQR_line_MHz": 2.66}, "H1": {"Vzz_1e21_V_per_m2": 2.83, "asymmetry": 0.06, "isotope": "2H", "quadrupole_coupling_size_MHz": 0.196, "highest_NQR_line_MHz": 0.15}, "H2": {"Vzz_1e21_V_per_m2": 2.84, "asymmetry": 0.06, "isotope": "2H", "quadrupole_coupling_size_MHz": 0.196, "highest_NQR_line_MHz": 0.15}, "H3": {"Vzz_1e21_V_per_m2": 2.87, "asymmetry": 0.04, "isotope": "2H", "quadrupole_coupling_size_MHz": 0.198, "highest_NQR_line_MHz": 0.151}, "H4": {"Vzz_1e21_V_per_m2": 2.73, "asymmetry": 0.06, "isotope": "2H", "quadrupole_coupling_size_MHz": 0.188, "highest_NQR_line_MHz": 0.144}, "H5": {"Vzz_1e21_V_per_m2": 2.74, "asymmetry": 0.04, "isotope": "2H", "quadrupole_coupling_size_MHz": 0.19, "highest_NQR_line_MHz": 0.144}, "H6": {"Vzz_1e21_V_per_m2": 2.86, "asymmetry": 0.05, "isotope": "2H", "quadrupole_coupling_size_MHz": 0.198, "highest_NQR_line_MHz": 0.15}, "H7": {"Vzz_1e21_V_per_m2": 2.88, "asymmetry": 0.06, "isotope": "2H", "quadrupole_coupling_size_MHz": 0.199, "highest_NQR_line_MHz": 0.152}, "H8": {"Vzz_1e21_V_per_m2": 2.75, "asymmetry": 0.03, "isotope": "2H", "quadrupole_coupling_size_MHz": 0.19, "highest_NQR_line_MHz": 0.144}, "H9": {"Vzz_1e21_V_per_m2": 2.81, "asymmetry": 0.05, "isotope": "2H", "quadrupole_coupling_size_MHz": 0.194, "highest_NQR_line_MHz": 0.148}, "H10": {"Vzz_1e21_V_per_m2": 2.8, "asymmetry": 0.03, "isotope": "2H", "quadrupole_coupling_size_MHz": 0.194, "highest_NQR_line_MHz": 0.147}, "H11": {"Vzz_1e21_V_per_m2": 2.83, "asymmetry": 0.05, "isotope": "2H", "quadrupole_coupling_size_MHz": 0.195, "highest_NQR_line_MHz": 0.149}, "H12": {"Vzz_1e21_V_per_m2": 2.8, "asymmetry": 0.06, "isotope": "2H", "quadrupole_coupling_size_MHz": 0.193, "highest_NQR_line_MHz": 0.148}, "S": {"Vzz_1e21_V_per_m2": 1.58, "asymmetry": 0.83, "isotope": "33S", "quadrupole_coupling_size_MHz": 2.66, "highest_NQR_line_MHz": 1.48}}}, "structure": {"cell": {"a": 8.856, "b": 5.466, "c": 12.088, "beta": 94.31}, "sites": [["Ag", "2a", 0.1972, -0.0165, 0.0465], ["C", "2a", 0.016, 0.7101, 0.6437], ["C", "2a", 0.0242, 0.9285, 0.7027], ["C", "2a", 0.116, 0.6695, 0.5623], ["C", "2a", 0.1323, 0.1037, 0.6815], ["C", "2a", 0.2259, 0.8419, 0.5401], ["C", "2a", 0.2326, 0.0589, 0.6013], ["C", "2a", 0.2564, 0.4408, 0.9108], ["C", "2a", 0.3333, 0.7991, 0.4518], ["C", "2a", 0.3194, 0.6047, 0.8398], ["C", "2a", 0.4516, 0.1676, 0.895], ["C", "2a", 0.4537, 0.5444, 0.7943], ["C", "2a", 0.479, 0.8206, 0.1776], ["O", "2a", 0.0188, 0.3447, 0.0915], ["O", "2a", 0.0989, 0.7395, 0.1719], ["O", "2a", 0.2413, 0.3646, 0.2217], ["N", "2a", 0.3212, 0.2252, 0.9386], ["H", "2a", 0.0671, 0.0731, 0.3383], ["H", "2a", 0.1078, 0.501, 0.5151], ["H", "2a", 0.1366, 0.2739, 0.7272], ["H", "2a", 0.1496, 0.4797, 0.9454], ["H", "2a", 0.3115, 0.6255, 0.409], ["H", "2a", 0.2614, 0.7751, 0.8201], ["H", "2a", 0.3164, 0.1969, 0.585], ["H", "2a", 0.3237, 0.9453, 0.3898], ["H", "2a", 0.3764, 0.7601, 0.2124], ["H", "2a", 0.4506, 0.7998, 0.4875], ["H", "2a", 0.4936, 0.1698, 0.2606], ["H", "2a", 0.5014, -0.0078, 0.9184], ["S", "2a", 0.0946, 0.4721, 0.1878]], "relaxed_in": "r²SCAN+rVV10", "starting_structure": "a measured one from the Crystallography Open Database"}, "ground_state": {"method": "r²SCAN+rVV10", "program": "dft", "energy_above_hull_meV_per_atom": 219, "magnetic_order": "none"}, "notes_on_the_results": {"notes": ["By Löwdin's projections, N's p orbital along the axis of Vzz holds 1.56 electrons, and the two across it 1.19 each on average. These counts move charge from anions to cations, so they compare only between sites with like neighbours, and to about 0.03 electron. In our tests such counts followed large changes of a gradient, but not always those of about 10%.", "Where the asymmetry is near 1, Vzz's sign and axis say little.", "The remaining notes are on the crystal's structure and ground state.", "Its volume ends 7% smaller than in the measured structure from which it began. The calculation leaves out thermal and zero-point expansion."]}, "run_times": {"this_property": ["r²SCAN+rVV10 single point with electric field gradients (60 atoms, 72 k-points): 36 s on 16 vCPUs (AMD EPYC).", "r²SCAN+rVV10 single point (60 atoms, 72 k-points): 55 s on 16 vCPUs (AMD EPYC).", "Together these used 24 vCPU-minutes."]}}